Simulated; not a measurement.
{"formula": "CoPt5", "space_group": "P4/mmm", "property": "relaxed structure and formation energy", "method": {"name": "r²SCAN", "program": "dft", "known_error": "On magnetic metals in our tests, it missed measured formation enthalpies by 0.08 eV per atom and volumes by 2% on average. Its competing phases and elements may have used one too. Put on one zero, their energies agreed within 0.13 meV per atom in nine of ten, but about one magnetic run in fifty ended in another state."}, "notes": ["A learned potential took the relaxation's first steps, and DFT finished it. No distortion of lower symmetry was looked for, except any that an order of spins or orbitals brings, so the crystal may be unstable against one.", "The values with spin–orbit coupling rest on a further run, with no atom moved and the spins started along c. All the others leave it out.", "The hull is built from a list of measured and predicted phases of these elements, in the same method. Most of those were relaxed by a learned potential and then loosely by DFT, which in a few left the potential's cell as it was.", "In our tests the cohesive energies of 22 transition metals missed by 0.4 eV per atom on average, and a compound carries its elements' errors in proportion.", "The states at the Fermi level are averaged over about 0.1 eV.", "A label such as Pt1 counts that element's sites, in the structure's order.", "The formation energy is relative to ferromagnetic fcc Co (lower in r²SCAN than its usual form) and fcc Pt.", "Our list of phases has no other structure of this formula, so none was compared.", "r²SCAN puts the magnetic metals Cr, Fe and Co too low in energy beside many of their compounds, so one that has been made can seem unstable, most of all where that element is among its competing phases. In our tests, the formation energies of CoSb, Co₂P, Zr₂Co, HfCo₂, FeGe, FeSi and Cr₃Si lay about 0.1 to 0.2 eV per atom above measured ones, but those of Pt's alloys with Cr or Fe (CrPt₃, FePt, FePt₃ and Fe₃Pt) lay about as far below.", "r²SCAN can give a metal moments that are too large, or that the real one lacks, and can choose the wrong order."], "values": {"formation_energy_eV_per_atom": -0.066, "energy_above_hull_meV_per_atom": 34, "cohesive_energy_eV_per_atom": 5.59, "band_gap_eV": 0.0, "states_at_fermi_level_per_eV_per_atom": 1.07, "unenhanced_sommerfeld_coefficient_mJ_per_K2_per_mol_of_atoms": 2.53, "density_g_per_cm3": 19.51, "volume_Å3_per_atom": 14.67, "magnetic_order": "ferromagnetic", "kind_of_order_is_decided_in_this_method": true, "net_moment_μB_per_formula_unit": 3.8, "formation_energy_with_spin_orbit_eV_per_atom": -0.057, "band_gap_with_spin_orbit_eV": 0.0, "states_at_fermi_level_with_spin_orbit_per_eV_per_atom": 1.14, "dimensions_of_bonding": 3, "is_polar": false, "nearest_neighbours_Å": {"Co–Pt": 2.63, "Pt–Pt": 2.74}, "neighbours": {"Co": "8 Pt at 2.63 Å and 4 Co at 2.74 Å [cuboctahedron]", "Pt1": "12 Pt (4 at 2.74 and 8 at 2.80 Å) [cuboctahedron]", "Pt2": "12 Pt (4 at 2.74, 4 at 2.80 and 4 at 2.83 Å) [cuboctahedron]", "Pt3": "4 Co at 2.63 Å and 8 Pt (4 at 2.74 and 4 at 2.83 Å) [cuboctahedron]"}, "lowest_mixture_of_other_formulas": [{"formula": "Co2Pt7", "space_group": "Fmmm", "share_of_atoms": 0.5, "formation_energy_eV_per_atom": -0.123, "structure_is_by_analogy": true}, {"formula": "CoPt8", "space_group": "I4/mmm", "share_of_atoms": 0.5, "formation_energy_eV_per_atom": -0.078, "structure_is_from": "OQMD"}], "energy_above_that_mixture_meV_per_atom": 34}, "structure": {"cell": {"a": 2.737, "c": 11.753}, "sites": [["Co", "1a", 0, 0, 0], ["Pt", "1d", 0.5, 0.5, 0.5], ["Pt", "2g", 0, 0, 0.3277], ["Pt", "2h", 0.5, 0.5, 0.1516]], "relaxed_in": "r²SCAN", "before_relaxation": {"source": "a calculated one from the Alexandria database", "space_group": "P4/mmm", "cell": {"a": 2.753, "c": 11.851}, "sites": [["Co", "1a", 0, 0, 0], ["Pt", "1d", 0.5, 0.5, 0.5], ["Pt", "2g", 0, 0, 0.3266], ["Pt", "2h", 0.5, 0.5, 0.1507]]}}, "notes_on_the_results": {"notes": ["The relaxed crystal is itself among the listed phases, one from Alexandria."]}, "run_times": {"relaxation_and_ground_state": ["The learned potential PET-OMat, first guess at the structure, which DFT may not use (6 atoms): 12 s on 4 vCPUs (AMD EPYC).", "r²SCAN single point, 9 runs: from 10 s (6 atoms, 98 k-points, spin-polarised) to 53 s (6 atoms, 1,296 k-points, spin-polarised) on 4 vCPUs (AMD EPYC), summing to 4.2 min.", "r²SCAN single point, 6 runs (spin-polarised): from 15 s (12 atoms, 256 k-points, light settings) to 37 s (24 atoms, 128 k-points, light settings) on 16 vCPUs (AMD EPYC), summing to 2.7 min.", "r²SCAN relaxation (6 atoms, 400 k-points, spin-polarised, 5 steps): 30 s on 4 vCPUs (AMD EPYC).", "r²SCAN single point (6 atoms, 484 k-points, spin-polarised, light settings): 30 s on 4 vCPUs (AMD EPYC).", "r²SCAN single point with band energies (6 atoms, 1,296 k-points, bands at 241 k-points, spin-polarised): 19 s on 16 vCPUs (AMD EPYC).", "r²SCAN single point with density of states (6 atoms, 363 k-points, 2,904-point k-mesh for the density of states, spin-polarised): 13 s on 16 vCPUs (AMD EPYC).", "r²SCAN+SOC single point with density of states (6 atoms, 363 k-points, 2,904-point k-mesh for the density of states): 77 s on 16 vCPUs (AMD EPYC).", "Together these used 94 vCPU-minutes."]}}